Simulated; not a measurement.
{"formula": "GaAlSb2", "space_group": "P-4m2", "property": "point defect", "of": {"defect": "Al on Ga's site"}, "method": {"name": "HSE06 supercell at one k-point, with the atoms relaxed from where r²SCAN+rVV10 left them after a search in PBEsol, and corrected for its size, with r²SCAN+rVV10's changes of energy in a larger supercell of 96 atoms", "program": "VASP 6.6.1, with our DFT code for the band gap and the permittivities, and pydefect 0.10.1 for the correction", "known_error": "This sort of defect wasn't checked systematically, but donors' levels deeper than 0.1 eV were 0.3 eV from measured ones on average, and anion vacancies' 0.5 eV; those tests had no larger supercell and no relaxation in the hybrid."}, "notes": ["Charges from +2 to −2 were calculated, in a supercell of 48 atoms whose images lie 11.5 Å apart. There, at one mean-value k-point, away from Γ, VASP relaxed 14 defect structures with PBEsol, and then, with r²SCAN+rVV10, the best at each charge that the defect held. A relaxation stops, often at its first step in the second functional, once it is predicted to gain under 4 meV more in the first or 8 meV in the second, and that gain is counted. One that runs out of steps may have up to 50 meV left. The size correction (after Kumagai and Oba) uses a static permittivity of 13.6.", "An electron that might trap itself beside it wasn't sought. Only the nearest neighbours are listed, so longer bonds may be left out.", "The remaining notes are on the crystal's structure and ground state.", "Without spin–orbit coupling, a narrow gap in r²SCAN+rVV10 of a compound of Sb, Te, Hg or Tl can be too wide as well as too narrow.", "With spin–orbit coupling a gap in r²SCAN+rVV10 is usually too narrow, so it needn't be nearer the real one than the gap without."], "caution": "Some of these results are doubtful; see the notes after them.", "structure": {"cell": {"a": 4.338, "c": 6.129}, "sites": [["Ga", "1a", 0, 0, 0], ["Al", "1c", 0.5, 0.5, 0.5], ["Sb", "2g", 0, 0.5, 0.2487]], "relaxed_in": "r²SCAN+rVV10", "starting_structure": "an ordered model of a disordered alloy, made by putting other elements into a structure from the Materials Project or the Crystallography Open Database and relaxing it with the learned potential PET-OMat"}, "values": {"host_band_gap_eV": 1.1, "stable_charges": [0], "transition_levels": []}, "ground_state": {"method": "r²SCAN+rVV10", "program": "our DFT code", "energy_above_hull_meV_per_atom": 4, "magnetic_order": "none"}, "notes_on_the_results": {"notes": ["VASP then relaxed the perfect cell and one of the defect's structures in HSE06, on the same lattice but without dispersion forces. The perfect cell's atoms moved by up to 0.01 Å, which gained 0.00 eV, and the defect's structures were given the same moves beforehand. The valence-band top is the perfect cell's highest level, moved by r²SCAN's step from its k-point to the true top, and the gap of 1.1 eV is HSE06's by our DFT code. These values leave out spin–orbit coupling, which narrows the ground state's gap by 0.21 eV.", "With r²SCAN+rVV10, VASP also relaxed the states that are stable or nearly so in a larger supercell, of 96 atoms whose images lie 15.0 Å apart, and corrected them likewise. That changed their energies by 0.00 eV at 0. HSE06 wasn't run in that cell, and its energies at those charges are given the same changes.", "The defect is neutral at every Fermi level, with no level found in the gap. No positive state was found to be stable in the gap. No negative state was found to be stable in the gap.", "Counting from the valence-band top, the study from r²SCAN+rVV10's energies, in the same gap, has no level in the gap.", "At a charge of 0, it has 4 Sb at 2.67 Å, where Ga had 4 Sb at 2.65 Å.", "The defect's own relaxation in HSE06 gained 0.00 eV at 0.", "Another form of this crystal is 1 meV per atom lower, so this one may be unstable to a distortion that this supercell can't hold."]}, "run_times": {"this_property": ["Our DFT code, r²SCAN single point, 2 runs (4 atoms): 5 s (72 k-points) and 13 s (360 k-points) on 4 vCPUs.", "Our DFT code, r²SCAN single point with band energies, 5 runs (4 atoms, 245 k-points): from 7 s (bands at 7 k-points) to 17 s (bands at 100 k-points) on 4 vCPUs, summing to 53 s.", "Our DFT code, HSE06 single point with band energies (4 atoms, 108 k-points, bands at 2 k-points): 31 s on 16 vCPUs (Intel Xeon).", "Our DFT code, r²SCAN DFPT Γ-point phonons, permittivity and Born charges with their ground state (4 atoms, 245 k-points, 1,568-point k-mesh for the density and further k-points of its own for the field's response): 66 s on 16 vCPUs (Intel Xeon).", "pydefect, finite-size charge corrections, 13 runs: 2 to 3 s each on 4 vCPUs, summing to 28 s.", "Its runs, timed or not, include those on the perfect crystal, and the semilocal search for the defect's structures."]}}